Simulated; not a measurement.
{"formula": "AlPO4", "space_group": "P3_121", "property": "relaxed structure and formation energy", "method": {"name": "r²SCAN", "program": "dft", "known_error": "On oxides and halides in our tests, it missed measured formation enthalpies by 0.07 eV per atom and volumes by 1% on average. Its competing phases and elements may have used any of our builds. Put on one zero, their energies agreed within 0.13 meV per atom in nine of ten, but about one magnetic run in fifty ended in another state."}, "notes": ["A learned potential took the relaxation's first steps, and DFT finished it. No distortion of lower symmetry was looked for, except any that an order of spins or orbitals brings, so the crystal may be unstable against one.", "The hull is built from a list of measured and predicted phases of these elements, in the same method. Most of those were relaxed by a learned potential and then loosely by DFT, which in a few left the potential's cell as it was.", "A label such as O1 counts that element's sites, in the structure's order.", "The formation energy is relative to fcc Al, black P (measured enthalpies usually start from red P or else from white P, which lies higher) and O₂ molecules.", "The gap in r²SCAN is typically 20 to 30% too narrow, by our tests."], "values": {"formation_energy_eV_per_atom": -2.86, "energy_above_hull_meV_per_atom": 0, "cohesive_energy_eV_per_atom": 5.92, "band_gap_eV": 6.53, "gap_is_direct": false, "least_direct_gap_eV": 6.61, "density_g_per_cm3": 2.61, "volume_Å3_per_atom": 12.95, "magnetic_order": "none", "dimensions_of_bonding": 3, "is_polar": false, "nearest_neighbours_Å": {"P–O": 1.53, "Al–O": 1.74}, "neighbours": {"Al": "4 O at 1.74 Å [AlO₄ tetrahedron]", "P": "4 O at 1.53 Å", "O1": "1 P at 1.53 Å and 1 Al at 1.74 Å (P–O–Al 142°)", "O2": "1 P at 1.53 Å and 1 Al at 1.74 Å (P–O–Al 142°)"}, "lowest_mixture_of_other_formulas": [{"formula": "AlP3O9", "space_group": "P2_1/c", "share_of_atoms": 0.542, "formation_energy_eV_per_atom": -2.554, "structure_is_from": "the Materials Project"}, {"formula": "Al3O3(PO4)", "space_group": "R3m", "share_of_atoms": 0.458, "formation_energy_eV_per_atom": -3.046, "structure_is_by_analogy": true}], "energy_above_that_mixture_meV_per_atom": -80}, "measured": ["Measured at an unlisted temperature: a = 4.946 Å and c = 10.953 Å (Onac and Effenberger, American Mineralogist, 2007; COD 9010367). The relaxed volume is 0.4% larger. In the measured cell, the relaxed fractional coordinates put every atom within 0.01 Å of its measured place.", "Measured: density 2.56 g/cm³ (berlinite).", "Measured: density 2.57 g/cm³ (printed as specific gravity).", "Measured: density 2.57 g/cm³ (berlinite).", "Measured: formation enthalpy -1733 kJ/mol (hexagonal, 298 K).", "Measured: formation enthalpy -1734 kJ/mol (hexagonal, 298.15 K).", "Measured on AlPO4 (phase not stated): optical gap 8.1 eV.", "Measured: volume 12.89 Å³/atom (diffraction).", "Measured: volume 12.86 Å³/atom (diffraction).", "Measured: volume 12.88 Å³/atom (298 K, diffraction)."], "structure": {"cell": {"a": 4.952, "c": 10.972}, "sites": [["Al", "3a", 0.4658, 0, "1/3"], ["P", "3b", 0.4659, 0, "5/6"], ["O", "6c", 0.1229, 0.7069, 0.2694], ["O", "6c", 0.1557, 0.7413, 0.7833]], "relaxed_in": "r²SCAN", "before_relaxation": {"source": "a measured one from the Crystallography Open Database", "space_group": "P3_121", "cell": {"a": 4.946, "c": 10.953}, "sites": [["Al", "3a", 0.4665, 0, "1/3"], ["P", "3b", 0.4669, 0, "5/6"], ["O", "6c", 0.1246, 0.7089, 0.269], ["O", "6c", 0.1575, 0.7425, 0.7827]]}}, "notes_on_the_results": {"notes": ["Through its 4 O, Al shares corners with 4 P. Through its 4 O, P shares corners with 4 Al.", "Another structure of this formula, a measured one (COD 4329330) in space group P2/c, lies 2 meV per atom above the crystal, which counts as a tie, and has nearly the same volume.", "The relaxed crystal is itself among the listed phases, one from the Materials Project, and the Materials Project or the COD lists a sample in its space group.", "No moments survive from a start with parallel spins.", "The band gap is indirect, from K to Γ. The least direct gap lies at Γ."]}, "run_times": {"relaxation_and_ground_state": ["r²SCAN single point, 2 runs (18 atoms): 11 s (75 k-points, spin-polarised) and 26 s (243 k-points) on 4 vCPUs (Intel Xeon).", "r²SCAN relaxation (18 atoms, 75 k-points, 5 steps): 10 s on 4 vCPUs (Intel Xeon 6975P-C).", "r²SCAN single point with band energies (18 atoms, 75 k-points, bands at 52 k-points): 10 s on 16 vCPUs (AMD EPYC).", "r²SCAN single point with band energies (18 atoms, 75 k-points, bands at 12 k-points): 21 s on 4 vCPUs (Intel Xeon).", "Together these used 7.2 vCPU-minutes."]}}